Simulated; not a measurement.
{"formula": "Ag3InGa2Se6", "space_group": "I-4", "property": "spin–orbit splittings at the band edges", "method": {"name": "r²SCAN with spin–orbit coupling", "program": "dft", "known_error": "In our tests on 11 semiconductors with no atom heavier than tellurium, r²SCAN's split-off energies were typically 5% under the measured ones (in Carrier and Wei, arXiv:cond-mat/0403409), while its gaps are usually too narrow, and its spin splittings have had only one test against measurement (Sakano et al., arXiv:1205.3005)."}, "notes": ["The bands, and so the gap, were made self-consistent with spin–orbit coupling, with no atom moved.", "Coordinates of k are in the reciprocal axes of the conventional cell.", "The remaining notes are on the crystal's structure and ground state.", "r²SCAN+rVV10 puts Cu's and Ag's filled d levels too high, so such a compound's gap is typically 0.6 to 1.1 eV too narrow, and can close."], "caution": "Some of these results are doubtful; see the notes after them.", "structure": {"cell": {"a": 6.027, "c": 33.686}, "sites": [["Ag", "2a", 0, 0, 0], ["Ag", "2c", 0, 0.5, 0.25], ["Ag", "4e", 0, 0, 0.3364], ["Ag", "4f", 0, 0.5, 0.5798], ["In", "4e", 0, 0, 0.166], ["Ga", "2b", 0, 0, 0.5], ["Ga", "2d", 0, 0.5, 0.75], ["Ga", "4f", 0, 0.5, 0.0804], ["Se", "8g", 0.2189, 0.2512, 0.46], ["Se", "8g", 0.229, 0.2606, 0.1204], ["Se", "8g", 0.2341, 0.2666, 0.7904]], "relaxed_in": "r²SCAN+rVV10", "starting_structure": "a calculated one from the Materials Project"}, "values": {"r²SCAN_gap_without_the_coupling_eV": 0.72, "r²SCAN_gap_with_the_coupling_eV": 0.68, "valence_top_at": "near k = (0.03, 0, 0.01)", "conduction_bottom_at": "Γ", "valence_split_off_energy_eV": 0.22, "valence_spin_splitting_meV": 19, "valence_spin_splitting_coefficient_α_eV_Å": 0.34, "conduction_spin_splitting_meV": 0, "conduction_spin_splitting_coefficient_α_eV_Å": 0.09}, "ground_state": {"method": "r²SCAN+rVV10", "program": "dft", "energy_above_hull_meV_per_atom": 1, "magnetic_order": "none"}, "notes_on_the_results": {"notes": ["r²SCAN's gap with the coupling, 0.68 eV, is well under HSE06's with spin–orbit coupling, 1.22, which can make the spin splittings many times too large.", "Without the coupling, the valence edge at Γ has three levels within 219 meV. With it, the second pair of levels there lies 175 meV lower than the first, and the third 354 meV lower. That fits one threefold level which the crystal field has split, with a split-off energy of 217 meV, though the levels' orbitals weren't examined.", "Without the coupling, the conduction edge isn't a threefold level that lies clear of the other bands, so it gets no split-off energy.", "Spins at the valence edge: the band's two branches lie 19 meV apart. The edge lies 0.027 Å⁻¹ from Γ, where time reversal makes them meet, and 4.6 meV higher than the band there. Near Γ they part by 2αk, with a linear coefficient α of 0.34 eV Å across [0 0 1] and next to nothing along it. The spins turn the opposite way to k as k goes round the point, in Dresselhaus's pattern. Their component along any one axis makes up at most 50% of their squared length, with each direction of k weighted by its splitting squared. Rashba's pattern makes up 0% of the spins' squared length, with the same weights.", "Spins at the conduction edge: the band's two branches lie within 1 meV of each other. Near Γ they part by 2αk, with a linear coefficient α of 0.09 eV Å across [0 0 1] and next to nothing along it. The spins turn the opposite way to k as k goes round the point, in Dresselhaus's pattern. Their component along any one axis makes up at most 50% of their squared length, with each direction of k weighted by its splitting squared. Rashba's pattern makes up 0% of the spins' squared length, with the same weights."]}, "run_times": {"this_property": ["r²SCAN single point, 2 runs (24 atoms): 25 s (25 k-points) and 48 s (72 k-points) on 4 vCPUs (Intel Xeon 6975P-C).", "r²SCAN single point with band energies (24 atoms, 49 k-points, bands at 44 k-points): 1.7 min on 4 vCPUs (Intel Xeon 6975P-C).", "r²SCAN single point with band energies (24 atoms, 49 k-points, bands at 3 k-points): 24 s on 16 vCPUs (AMD EPYC).", "r²SCAN+SOC single point with band energies (24 atoms, 25 k-points, with a search for the band edges over many further k-points): 2.5 min on 16 vCPUs (AMD EPYC).", "Together these used 59 vCPU-minutes."]}}